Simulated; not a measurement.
{"formula": "CsK4Pd3F12", "space_group": "Im-3", "property": "Bader charges", "method": {"name": "r²SCAN, with Bader's analysis of the density", "program": "our DFT code", "known_error": "In our tests on over 100 crystals, our DFT code's and VASP's mean charges of an element differed by 0.01 e in the median, and by about 0.3 e at most, in perchlorates, where our DFT code's match a calculation with all the electrons."}, "notes": ["A Bader charge is not an oxidation state: in a salt it's usually smaller, and in an alloy it also counts how the atoms share the space.", "Our own script averages the atoms' charges, and gives any maximum of the density on a bond between two like atoms of a non-metal or metalloid to those atoms.", "Electrons between the atoms, as in an electride, count as an atom's unless the density has a maximum there.", "The remaining notes are on the crystal's structure and ground state.", "Without a U, r²SCAN can turn an insulating oxide or halide with moments into a metal.", "r²SCAN can give a metal moments that are too large, or that the real one lacks, and can choose the wrong order."], "caution": "The crystal's structure or ground state is in some doubt; see the notes after the results.", "values": {"mean_charges_e": {"Cs": 0.93, "K": 0.9, "Pd": 1.26, "F": -0.69}, "mean_basin_volumes_Å3": {"Cs": 37.3, "K": 19.0, "Pd": 19.5, "F": 16.6}}, "structure": {"cell": {"a": 9.054}, "sites": [["Cs", "2a", 0, 0, 0], ["K", "8c", 0.25, 0.25, 0.25], ["Pd", "6b", 0, 0.5, 0.5], ["F", "24g", 0, 0.147, 0.3416]], "relaxed_in": "r²SCAN", "starting_structure": "a calculated one from the Alexandria database"}, "ground_state": {"method": "r²SCAN", "program": "our DFT code", "energy_above_hull_meV_per_atom": 72, "magnetic_order": "ferromagnetic", "kind_of_order_is_decided_in_this_method": false}, "notes_on_the_results": {"notes": ["The remaining notes are on the crystal's structure and ground state.", "The magnetic order is undecided, since the lowest states are too close to rank with confidence.", "The ground state's Fermi level lies less than 0.1 eV below a gap of about 2.3 eV, with 1 hole between them for every 20 atoms. A functional without exact exchange, or a high symmetry, can spread out a carrier that the real crystal traps."]}, "run_times": {"this_property": ["Our DFT code, r²SCAN single point with Bader charges (20 atoms, 256 k-points, spin-polarised): 31 s on 16 vCPUs (Intel Xeon)."]}}